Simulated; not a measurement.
{"formula": "Rh2O3", "space_group": "Pbcn", "property": "point defect", "of": {"defect": "N on O's site", "site": ["O", "8d", 0.1512, 0.1062, 0.3872]}, "method": {"name": "HSE06 supercell at one k-point, with the atoms held where r²SCAN left them after a search in PBEsol, and corrected for its size", "program": "VASP 6.6.1, with our DFT code for the band gap and the permittivities, and pydefect 0.10.1 for the correction"}, "notes": ["Charges from +1 to −1 were calculated, in a supercell of 80 atoms whose images lie 10.4 Å apart. There, at one mean-value k-point, away from Γ, VASP relaxed nine defect structures with PBEsol, and then, with r²SCAN, the best at each charge that the defect held. A relaxation stops, often at its first step in the second functional, once it is predicted to gain under 4 meV more in the first or 8 meV in the second, and that gain is counted. One that runs out of steps may have up to 50 meV left. The size correction (after Kumagai and Oba) uses a static permittivity of 15.7 to 18.1 by axis. Of two sites it is on the one that is lowest at a charge of −1, by 0.02 eV in PBEsol. Its other charges were started only there, and on another site its levels may differ.", "This method has missed carriers that trap themselves on low-spin Co in its oxides, so it may miss one on Rh here, and a level near a band edge may in truth be deeper.", "Only the nearest neighbours are listed, so longer bonds may be left out.", "In such a compound of Rh, HSE06's gap may be too wide as well as too narrow, and the levels' depths err with it.", "The remaining notes are on the crystal's structure and ground state.", "The measured crystal that matches it was made under high pressure, and may be only metastable at normal pressure."], "caution": "Some of these results are doubtful; see the notes after them.", "structure": {"cell": {"a": 7.265, "b": 5.183, "c": 5.389}, "sites": [["Rh", "8d", 0.1063, 0.2497, 0.0308], ["O", "4c", 0, 0.5511, 0.25], ["O", "8d", 0.1512, 0.1062, 0.3872]], "relaxed_in": "r²SCAN", "starting_structure": "a measured one from the Crystallography Open Database"}, "values": {"host_band_gap_eV": 2.54, "stable_charges": [1, 0, -1], "transition_levels": [{"charges": "+1/0", "above_valence_band_eV": 0.13, "below_conduction_band_eV": 2.41}, {"charges": "0/-1", "above_valence_band_eV": 0.72, "below_conduction_band_eV": 1.82}]}, "ground_state": {"method": "r²SCAN", "program": "our DFT code", "energy_above_hull_meV_per_atom": 0, "magnetic_order": "none"}, "notes_on_the_results": {"notes": ["VASP then ran HSE06 on four of the defect's structures and on the perfect cell, with the atoms held. Those are the states that were stable in r²SCAN or might become so, and the hybrid hasn't tested any other charge. The valence-band top is the perfect cell's highest level, moved by r²SCAN's step from its k-point to the true top, and the gap of 2.5 eV is HSE06's by our DFT code.", "As the Fermi level rises through the gap, the defect's charge goes from +1 to 0, then −1. (+1/0) lies 0.13 eV above the valence-band top and 2.41 eV below the conduction-band bottom. (0/−1) lies 0.72 eV above the valence-band top and 1.82 eV below the conduction-band bottom.", "Counting from the valence-band top, the study from r²SCAN's energies, in the same gap, has (+1/0) at 0.94 eV; (0/−1) at 1.24 eV. Not all of that study's levels are settled.", "At a charge of −1, it has 4 Rh at 1.97 to 2.01 Å, where O had 4 Rh at 2.03 to 2.09 Å. At a charge of 0, with one unpaired electron and 64% of the atoms' spin on two Rh and one N, it has 4 Rh at 1.95 to 2.03 Å, where O had 4 Rh at 2.03 to 2.09 Å. At a charge of +1, it has 4 Rh at 1.93 to 2.06 Å, where O had 4 Rh at 2.03 to 2.09 Å.", "At a charge of +1, HSE06 leaves a force of 0.9 eV/Å, net of any in the perfect cell, on an atom, so that state might gain up to some tenths of an eV by relaxing.", "The remaining notes are on the crystal's structure and ground state.", "In our tests on compounds of Rh, Ir, Pd, Pt or Au with oxygen or a halogen, so narrow a gap in r²SCAN was typically 45 to 65% narrower than HSE06's, which may itself be too wide."], "on_the_method": {"known_error": "Only two deep acceptors' levels were checked, which were 0.06 and 0.13 eV deeper than measured."}}, "run_times": {"this_property": ["Our DFT code, r²SCAN single point (20 atoms, 54 k-points): 7 s on 4 vCPUs (AMD EPYC).", "Our DFT code, HSE06 single point with band energies (20 atoms, 90 k-points, bands at 4 k-points): 3.0 min on 16 vCPUs (AMD EPYC).", "Our DFT code, r²SCAN single point with band energies (20 atoms, 96 k-points, bands at 4 k-points): 13 s on 4 vCPUs (AMD EPYC).", "Our DFT code, r²SCAN DFPT Γ-point phonons, permittivity and Born charges with their ground state (20 atoms, 120 k-points, further k-points of its own for the field's response): 73 s on 16 vCPUs (AMD EPYC).", "pydefect, finite-size charge corrections, 16 runs: 2 to 3 s each on 4 vCPUs (AMD EPYC), summing to 36 s.", "Its runs, timed or not, include those on the perfect crystal, and the semilocal search for the defect's structures."]}}